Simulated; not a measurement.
{"formula": "CeRu2Si2", "space_group": "I4/mmm", "property": "the elastic constants, and the bulk, shear and Young's moduli", "method": {"name": "small strains, starting from the crystal as relaxed in rVV10", "program": "VASP 6.6.1", "run_in": "rVV10", "as_run": ["VASP strained the relaxed crystal, in rVV10."], "in_general": "The cell is strained slightly along each independent direction, its atoms are relaxed, and the elastic constants are read from the stresses, in the ground state's own method and magnetic order. The moduli are Hill's means for a dense polycrystal at 0 K. They say how a perfect crystal gives at first, and nothing of when it yields or breaks. Our DFT code, VASP or ABINIT gives the forces and stresses, and our own scripts fit the constants to them. Outside our DFT code they also relax the atoms, and they correct VASP's stress for its cutoff."}, "notes": ["VASP strained the relaxed crystal, in rVV10."], "values": {"bulk_modulus_in_GPa": 141, "shear_modulus_in_GPa": 75, "Young's_modulus_in_GPa": 190}, "structure": {"cell": {"a": 4.231, "c": 9.755}, "sites": [["Ce", "2a", 0, 0, 0], ["Ru", "4d", 0, 0.5, 0.25], ["Si", "4e", 0, 0, 0.3685]], "relaxed_in": "rVV10", "starting_structure": "a measured one from the Crystallography Open Database"}, "notes_on_the_results": {"notes": ["Elastic constants in GPa (atoms relaxed under strains of about 2%, x along a and y in the plane of a and b): C₁₁ = 239, C₁₂ = 129, C₁₃ = 83.6, C₃₃ = 212, C₄₄ = 70.8, C₆₆ = 110.", "A polycrystal, by Hill's mean: bulk modulus 141 GPa, shear modulus 74.6 GPa, Young's modulus 190 GPa, Poisson's ratio 0.28."]}, "run_times": {"this_calculation": ["The learned potential PET-OMat, finite-difference Hessian to precondition DFT's relaxation, 4 runs (5 atoms): 10 to 12 s each on 4 vCPUs (AMD EPYC), summing to 45 s.", "VASP, rVV10 relaxation in a fixed cell for the elastic constants, 4 runs (5 atoms, 16×16×16 k-mesh): from 16 min (2 steps) to 67 min (3 steps) on 16 vCPUs, summing to 2.8 h.", "Together these used 45 vCPU-hours."]}}